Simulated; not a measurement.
{"formula": "C12H11NO4", "space_group": "P-1", "property": "relaxed structure and formation energy", "method": {"name": "r²SCAN+rVV10", "program": "dft", "known_error": "On molecular and organic crystals with hydrogen in our tests, none with a Hubbard U, it put 14 formation energies 0.1 eV per atom below their measured enthalpies, and made volumes 5% too small, on average. Its competing phases and elements may have used any of our builds. Put on one zero, their energies agreed within 0.13 meV per atom in nine of ten, but about one magnetic run in fifty ended in another state."}, "notes": ["The hull is built from a list of measured and predicted phases of these elements, in the same method. Most of those were relaxed by a learned potential and then loosely by DFT, which in a few left the potential's cell as it was.", "The formation energy leaves out zero-point energy, which matters with so much hydrogen.", "The cohesive energy is relative to free atoms, and not to free molecules.", "An organic compound can lie far above the hull and still keep, since its bonds change only over high barriers.", "The groups are judged by their atoms' distances, and leave out bonds to metals.", "A label such as C1 counts that element's sites, in the structure's order.", "The formation energy is relative to graphite, H₂ molecules, O₂ molecules and N₂ molecules.", "Our list of phases has no other structure of this formula, so none was compared.", "In a crystal of molecules, the gap in r²SCAN+rVV10 was typically 35 to 45% narrower than by G₀W₀ in our tests."], "structure": {"cell": {"a": 6.877, "b": 8.542, "c": 8.954, "alpha": 90.59, "beta": 104.61, "gamma": 91.59}, "sites": [["C", "2i", 0.1651, 0.2315, 0.4089], ["C", "2i", 0.1737, 0.3507, 0.286], ["C", "2i", 0.2045, 0.3211, 0.5554], ["C", "2i", 0.2158, 0.2776, 0.7054], ["C", "2i", 0.226, 0.0693, 0.3925], ["C", "2i", 0.2455, 0.4764, 0.521], ["C", "2i", 0.2556, 0.9186, 0.011], ["C", "2i", 0.2689, 0.3921, 0.8223], ["C", "2i", 0.2485, 0.636, 0.2864], ["C", "2i", 0.3015, 0.591, 0.6354], ["C", "2i", 0.3125, 0.5455, 0.7868], ["C", "2i", 0.3112, 0.0256, 0.2598], ["H", "2i", 0.1333, 0.8547, 0.9317], ["H", "2i", 0.1823, 0.6189, 0.1631], ["H", "2i", 0.1834, 0.1571, 0.7308], ["H", "2i", 0.2729, 0.3627, 0.9404], ["H", "2i", 0.2916, 0.0091, 0.4995], ["H", "2i", 0.1692, 0.7277, 0.3296], ["H", "2i", 0.299, 0.0237, 0.9581], ["H", "2i", 0.3359, 0.7112, 0.6112], ["H", "2i", 0.3557, 0.6328, 0.8787], ["H", "2i", 0.3868, 0.847, 0.0512], ["H", "2i", 0.4076, 0.6694, 0.3068], ["O", "2i", 0.0202, 0.1049, 0.3667], ["O", "2i", 0.145, 0.3249, 0.148], ["O", "2i", 0.1773, 0.9628, 0.1405], ["O", "2i", 0.4901, 0.0426, 0.2698], ["N", "2i", 0.2226, 0.4914, 0.3618]], "relaxed_in": "r²SCAN+rVV10", "before_relaxation": {"source": "a measured one from the Crystallography Open Database", "space_group": "P-1", "cell": {"a": 7.14, "b": 8.779, "c": 9.068, "alpha": 91.52, "beta": 104.23, "gamma": 94.71}, "sites": [["C", "2i", 0.1736, 0.232, 0.4166], ["C", "2i", 0.1928, 0.3492, 0.3012], ["C", "2i", 0.204, 0.3195, 0.5623], ["C", "2i", 0.2075, 0.2738, 0.7065], ["C", "2i", 0.2223, 0.075, 0.3974], ["C", "2i", 0.2456, 0.4711, 0.5343], ["C", "2i", 0.2456, 0.9197, 0.0221], ["C", "2i", 0.2516, 0.3848, 0.8237], ["C", "2i", 0.2681, 0.6277, 0.3066], ["C", "2i", 0.2901, 0.5825, 0.6509], ["C", "2i", 0.2921, 0.5344, 0.7951], ["C", "2i", 0.3047, 0.0282, 0.2698], ["H", "2i", 0.1393, 0.8745, 0.9423], ["H", "2i", 0.1528, 0.644, 0.2303], ["H", "2i", 0.1811, 0.1715, 0.7247], ["H", "2i", 0.2537, 0.3576, 0.9225], ["H", "2i", 0.273, 0.024, 0.488], ["H", "2i", 0.2979, 0.7114, 0.3813], ["H", "2i", 0.3056, 0.0081, 0.9859], ["H", "2i", 0.3174, 0.6849, 0.6334], ["H", "2i", 0.3223, 0.6068, 0.8761], ["H", "2i", 0.3391, 0.8466, 0.0521], ["H", "2i", 0.3742, 0.6214, 0.2597], ["O", "2i", 0.0254, 0.1082, 0.3678], ["O", "2i", 0.1739, 0.3246, 0.1663], ["O", "2i", 0.1745, 0.9646, 0.1515], ["O", "2i", 0.4764, 0.0432, 0.2809], ["N", "2i", 0.2372, 0.4866, 0.3794]]}}, "values": {"formation_energy_eV_per_atom": -0.252, "energy_above_hull_meV_per_atom": 259, "cohesive_energy_eV_per_atom": 5.05, "band_gap_eV": 3.12, "gap_is_direct": false, "least_direct_gap_eV": 3.19, "density_g_per_cm3": 1.52, "volume_Å3_per_atom": 9.08, "magnetic_order": "none", "covalent_groups_of_non_metals_per_formula_unit": {"C12H11NO4": 1}, "dimensions_of_bonding": 0, "is_polar": false, "nearest_neighbours_Å": {"C–H": 1.08, "C–O": 1.22, "C–N": 1.37, "C–C": 1.38}, "neighbours": {"C1": "1 O at 1.43 Å and 3 C (1 at 1.47, 1 at 1.48 and 1 at 1.52 Å)", "C2": "1 O at 1.22 Å, 1 N at 1.37 Å and 1 C at 1.52 Å", "C3": "3 C (1 at 1.38, 1 at 1.40 and 1 at 1.47 Å)", "C4, C8, C10 and C11": "1 H at 1.08 to 1.09 Å and 2 C at 1.38 to 1.40 Å (C–C–C 117 to 122°)", "C5": "1 H at 1.09 Å, 1 O at 1.42 Å and 2 C at 1.48 and 1.50 Å", "C6": "2 C at 1.38 and 1.40 Å and 1 N at 1.40 Å", "C7": "3 H (1 at 1.08 and 2 at 1.09 Å) and 1 O at 1.45 Å", "C9": "3 H at 1.09 Å and 1 N at 1.44 Å", "C12": "2 O at 1.22 and 1.32 Å (125° apart) and 1 C at 1.50 Å", "H1, H2, H3, H4, H5, H6, H7, H8, H9, H10 and H11": "1 C at 1.08 to 1.09 Å", "O1": "2 C at 1.42 and 1.43 Å (62° apart)", "O2 and O4": "1 C at 1.22 Å", "O3": "2 C at 1.32 and 1.45 Å (115° apart)", "N": "3 C (1 at 1.37, 1 at 1.40 and 1 at 1.44 Å)"}, "lowest_mixture_of_other_formulas": [{"formula": "C", "share_of_atoms": 0.429}, {"formula": "H2O", "space_group": "R-3", "share_of_atoms": 0.321, "formation_energy_eV_per_atom": -1.067, "structure_is_from": "the Materials Project"}, {"formula": "NH3·H2O", "space_group": "Pbca", "share_of_atoms": 0.25, "formation_energy_eV_per_atom": -0.675}], "energy_above_that_mixture_meV_per_atom": 259}, "measured": ["The calculation began from the structure of COD 2240539 (Savithri et al., Acta Crystallographica E, 2015, doi:10.1107/S2056989015006398)."], "notes_on_the_results": {"notes": ["DFT reaches this structure both by itself and after a learned potential has taken the relaxation's first steps. No distortion of lower symmetry was looked for, except any that an order of spins or orbitals brings, so the crystal may be unstable against one.", "Its volume ends 7% smaller than in the measured structure from which it began. The calculation leaves out thermal and zero-point expansion.", "The strongest bonds, judged by their lengths, form separate C₁₂H₁₁O₄N groups, and the shortest contact between those is H–O at 2.27 Å. Between atoms other than H it is O–O at 3.06 Å.", "No moments survive from a start with parallel spins.", "The band gap is indirect, from the zone-boundary point k = (0.5, 0, −0.5) to the zone-boundary point k = (0, 0.5, 0). The least direct gap lies at a point near k = (−0.18, 0.38, 0.08). Here k is in the reciprocal axes of the conventional cell."]}, "run_times": {"relaxation_and_ground_state": ["The learned potential PET-MAD, first guess at the structure, which DFT may not use (56 atoms): 46 s on 4 vCPUs (AMD EPYC).", "r²SCAN+rVV10 single point, 2 runs (56 atoms, spin-polarised): 13 s (18 k-points) and 15 s (24 k-points) on 16 vCPUs (AMD EPYC).", "r²SCAN+rVV10 relaxation, 5 runs (56 atoms): from 9 s (12 k-points, 2 steps) to 51 s (18 k-points, 22 steps) on 16 vCPUs (AMD EPYC), summing to 2.3 min.", "r²SCAN+rVV10 single point with band energies, 3 runs (56 atoms, 24 k-points): from 12 s (bands at 30 k-points) to 33 s (bands at 107 k-points) on 16 vCPUs (AMD EPYC), summing to 63 s.", "Together these used 64 vCPU-minutes."]}}